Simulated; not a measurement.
{"formula": "Sr2P4O12·6H2O", "space_group": "P-1", "property": "surface energy and band edges", "of": {"face": "(1 0 0)", "termination": "Sr, with O at 0.27 Å beneath it as cut"}, "method": {"name": "r²SCAN on a slab, with HSE06 for the band edges that are marked so", "program": "dft", "known_error": "In our tests on ten faces, ionisation energies were on average 0.4 eV off in HSE06 and 0.8 in r²SCAN, and up to 1.1 and 1.7 too low (MgO), and seven faces' affinities 0.3 and 0.4 eV off on average, and up to 0.9 and 1.2; the surface energy is untested."}, "notes": ["The cut breaks 9.8 Sr–O (2.58 to 2.64 Å) bonds per nm², for the two new faces together.", "The slab is bare and stoichiometric. A learned potential (PET-OMat) chose its cut and starting positions, from which r²SCAN relaxed it, with its middle held. A reconstruction may have been missed.", "The remaining notes are on the crystal's structure and ground state.", "A real form can lie above another if it is made at high pressure or temperature. DFT can also misrank two forms, as r²SCAN puts rutile above anatase, and hcp Co above bcc.", "The gap in r²SCAN is typically 20 to 30% too narrow, by our tests."], "caution": "Some of these results are doubtful; see the notes after them.", "structure": {"cell": {"a": 6.619, "b": 7.335, "c": 8.575, "alpha": 102.09, "beta": 109.91, "gamma": 95.34}, "sites": [["Sr", "2i", 0.096, 0.254, 0.1912], ["H", "2i", 0.2308, 0.5107, 0.7409], ["H", "2i", 0.2518, 0.4664, 0.913], ["H", "2i", 0.3411, 0.3264, 0.5716], ["H", "2i", 0.2824, 0.1441, 0.8973], ["H", "2i", 0.3432, 0.5317, 0.5556], ["H", "2i", 0.4772, 0.2958, 0.0415], ["P", "2i", 0.2593, 0.8037, 0.2608], ["P", "2i", 0.3435, 0.9077, 0.6263], ["O", "2i", 0.1393, 0.8974, 0.1274], ["O", "2i", 0.195, 0.9169, 0.7227], ["O", "2i", 0.2018, 0.8875, 0.4274], ["O", "2i", 0.2426, 0.5713, 0.8577], ["O", "2i", 0.2442, 0.4127, 0.5332], ["O", "2i", 0.2354, 0.5951, 0.2239], ["O", "2i", 0.3177, 0.2591, 0.9897], ["O", "2i", 0.4813, 0.1193, 0.6759], ["O", "2i", 0.4946, 0.7677, 0.6383]], "relaxed_in": "r²SCAN", "starting_structure": "a measured one from the Crystallography Open Database", "slab": {"atoms": 108, "thickness_A": 18.4, "surface_cell": {"a": 7.34, "b": 8.58, "gamma": 102.1}}}, "values": {"surface_energy_J_per_m2": 0.39, "ionisation_energy_eV": 7.1, "electron_affinity_eV": 0.92, "ionisation_energy_hse06_eV": 7.96, "electron_affinity_hse06_eV": 0.57, "gap_at_face_eV": 6.18, "tensile_surface_stress_averaged_over_directions_N_per_m": 0.1, "outer_atoms_move_out_from_slab_middle_A": {"Sr": -0.36}}, "ground_state": {"method": "r²SCAN", "program": "dft", "energy_above_hull_meV_per_atom": 25, "magnetic_order": "none"}, "notes_on_the_results": {"notes": ["Relaxing moves H atoms by up to 1.7 Å, so the values are of a face that has rearranged, and may no longer end as it was cut.", "The gap is wider than any in our tests, so the band edges may be off by more than in those.", "Another cut of this face gives 0.39 J/m².", "The remaining notes are on the crystal's structure and ground state.", "The crystal lies 25 meV per atom above another structure of this formula, one built by analogy with a form of CaH₆P₂O₉, in space group P-1 too but with its atoms arranged differently."]}, "run_times": {"this_property": ["The learned potential PET-OMat, first guess at the structure, which DFT may not use (36 atoms): 18 s on 4 vCPUs (AMD EPYC).", "The learned potential PET-OMat, screening and relaxations of candidate slabs, 4 runs: from 2.6 min (at most 128 atoms, 1 face) to 12 min (at most 128 atoms, 13 faces) on 16 vCPUs (Intel Xeon), summing to 26 min.", "r²SCAN relaxation in a fixed cell, 8 runs (cell with vacuum): from 36 s (108 atoms, 6 k-points, 9 steps) to 2.0 min (72 atoms, 6 k-points, 16 steps) on 16 vCPUs, summing to 9.8 min.", "r²SCAN single point, 15 runs: from 11 s (72 atoms, 12 k-points, cell with vacuum) to 47 s (108 atoms, 12 k-points, cell with vacuum) on 16 vCPUs, summing to 5.8 min.", "r²SCAN single point with band energies, 5 runs: from 7 s (36 atoms, 24 k-points, bands at 1 k-point) to 2.1 min (108 atoms, 12 k-points, bands at 20 k-points, cell with vacuum) on 16 vCPUs, summing to 6.2 min.", "r²SCAN single point with band energies (36 atoms, 18 k-points, bands at 1 k-point): 26 s on 4 vCPUs (Intel Xeon).", "HSE06 single point with band energies (36 atoms, 18 k-points, bands at 1 k-point): 36 s on 16 vCPUs (Intel Xeon).", "HSE06 single point, 4 runs (72 atoms, 4 k-points, cell with vacuum): 76 s to 2.0 min each on 16 vCPUs (Intel Xeon), summing to 6.4 min.", "Together these used 15 vCPU-hours.", "These runs were for 4 cuts of its faces together."]}}